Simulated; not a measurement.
{"formula": "BaPd3Ag2", "space_group": "P6/mmm", "property": "electron–phonon coupling and superconductivity", "method": {"name": "Harmonic phonons and their coupling to the electrons by linear response in r²SCAN, without spin–orbit coupling, and then the isotropic Eliashberg equations, with an assumed μ* of 0.13, the conventional value (arXiv:cond-mat/9604124), which we take at the phonons' root mean square energy", "program": "dft", "known_error": "In our tests on 39 superconductors it gave 0.3 to 5.5 times the measured transition temperature, and typically 1.3 times, on 20 its λ was typically 1.5 times the value inferred from experiment, and a few metals that hardly superconduct, or don't, got transitions of up to 12 K."}, "notes": ["The mesh of phonons stands for a supercell 11 Å wide. The electrons' smearing of 0.4 eV, with which the phonons were calculated, can hide a weak charge-density wave. For the sums over the Fermi surface, the phonons and their coupling were interpolated onto a much denser mesh.", "A transition temperature of zero means that none was found down to 0.1 K."], "caution": "Some of these results are doubtful; see the notes after them.", "structure": {"cell": {"a": 5.662, "c": 4.419}, "sites": [["Ba", "1a", 0, 0, 0], ["Pd", "3g", 0.5, 0, 0.5], ["Ag", "2c", "1/3", "2/3", 0]], "relaxed_in": "r²SCAN", "starting_structure": "a calculated one from the Alexandria database"}, "values": {"electron_phonon_coupling_lambda": 0.21, "lambda_by_the_element_that_moves": {"Ba": 0.04, "Pd": 0.12, "Ag": 0.04}, "three_lowest_branches_share_of_lambda_percent": 36, "most_strongly_coupled_share_of_the_zone_that_gives_half_of_lambda_percent": 27, "superconducting_temperature_K": 0.0, "superconducting_temperature_at_other_mu_star_K": {"0.10": 0, "0.16": 0}, "superconducting_temperature_anisotropic_K": 0.0, "sommerfeld_coefficient_with_phonon_enhancement_mJ_per_K2_per_mol_of_formula_units": 5.5, "states_of_both_spins_at_fermi_level_per_eV_per_atom": 0.32, "plasma_energy_eV": 3.7, "root_mean_square_fermi_speed_1e6_m_per_s": 0.58, "coupling_weighted_logarithmic_mean_phonon_energy_meV": 7.9, "coupling_weighted_root_mean_square_phonon_energy_meV": 9.8, "lambda_times_mean_square_phonon_energy_meV2": 20, "phonon_energy_below_which_half_of_lambda_lies_meV": 7.6, "highest_phonon_energy_meV": 27}, "ground_state": {"method": "r²SCAN", "program": "dft", "energy_above_hull_meV_per_atom": 4, "magnetic_order": "none"}, "notes_on_the_results": {"notes": ["With an eighth of the points on the mesh for the Fermi surface, λ comes out 3% lower. The full mesh's density of states is within 3% of the converged one. The phonons' own mesh wasn't refined. At q = (0, 0, 0.5) and q = (0.5, 0, 0.5) in the reciprocal axes of the cell that is given, where a distortion would double the primitive cell, the phonons are merely interpolated, so an instability there could be missed."]}, "run_times": {"this_property": ["r²SCAN single point, 2 runs (6 atoms): 6 s (80 k-points) and 13 s (891 k-points) on 4 vCPUs (Intel Xeon).", "r²SCAN relaxation (6 atoms, 441 k-points, 2 steps): 11 s on 4 vCPUs (Intel Xeon).", "r²SCAN DFPT electron–phonon coupling with its ground state, Boltzmann resistivity and Eliashberg equations (6 atoms, 324 k-points, 12-point q-mesh, 6,144-point fine k- and q-mesh): 5.2 min on 16 vCPUs (AMD EPYC).", "Together these used 85 vCPU-minutes."]}}